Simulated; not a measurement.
{"formula": "MoN", "space_group": "P6_3/mmc", "property": "Raman spectrum", "method": {"name": "harmonic modes at Γ, from force constants by perturbation theory in r²SCAN", "program": "The DFT code, with our own scripts for the modes and their symmetries", "known_error": "In our tests on 8 metals, half of 23 measured Raman lines were met within 2.1%, but three were 13 to 15% off."}, "notes": ["The lines' areas aren't calculated.", "The k-points can move a metal's low modes far: in our tests a denser mesh raised one by half in one metal, and made a large imaginary one real in another.", "The remaining notes are on the crystal's structure and ground state.", "A measured crystal that otherwise matches it is reported with a distortion to a lower symmetry, which the calculated one lacks."], "caution": "Some of these results are doubtful; see the notes after them.", "structure": {"cell": {"a": 2.847, "c": 5.673}, "sites": [["Mo", "2a", 0, 0, 0], ["N", "2c", "1/3", "2/3", 0.25]], "relaxed_in": "r²SCAN", "starting_structure": "a calculated one from the Materials Project"}, "values": {"lines_allowed_by_symmetry": 1, "strongest_line_cm-1": 525, "strongest_line_percent_of_area": null, "strongest_line_efficiency_1e-9_per_cm_per_sr": null, "total_efficiency_1e-9_per_cm_per_sr": null, "lines": [{"frequency_cm-1": 525, "symmetry": "E2g", "kinetic_energy_and_motion": "N 100%"}], "optical_modes_by_where_symmetry_allows_them": {"Raman": "E2g", "infrared": "A2u + E1u", "neither Raman nor infrared": "B1g + B2u + E2u"}}, "ground_state": {"method": "r²SCAN", "program": "dft", "energy_above_hull_meV_per_atom": 60, "magnetic_order": "none"}, "notes_on_the_results": {"notes": ["In r²SCAN the crystal has no gap, so any laser would be in resonance.", "Its harmonic spectrum, by frozen waves, has a mode of 225i cm⁻¹ at M, so the crystal may distort at 0 K, and all of this is for the undistorted structure.", "The remaining notes are on the crystal's structure and ground state.", "Another structure of this formula, a measured one (COD 1532798) in space group P6_3mc, lies 27 meV per atom below the crystal."]}, "run_times": {"this_property": ["r²SCAN DFPT Γ-point phonons with their ground state (4 atoms, 6,348 k-points): 2.2 min on 16 vCPUs (AMD EPYC)."]}}